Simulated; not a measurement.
{"material": "amorphous Sc₀.₉Si₀.₁O₁.₅₅ on 3C-SiC", "family": "amorphous insulators on silicon, germanium and other cubic channels", "design": {"channel": "3C-SiC", "host": "Sc", "guest": "Si", "share": 0.1, "nitrogen": 0}, "what": "one cell of amorphous Sc₀.₉Si₀.₁O₁.₅₅", "formula": "Sc38O65Si4", "method": "Quenched from the melt with the learned potential PET-MAD, which also gave the vibrations, and relaxed with its cell in r²SCAN (our DFT code). The gap with vibrations is from one snapshot, so its difference from the gap at rest is noisy. A gap is at Γ. It passes over one filled level for every 20 anions, and up to as many empty ones that are spread over fewer than ten atoms. Our DFT code is version 0.2.0, and VASP is version 6.6.1, in our patched build r10. PET-MAD gives forces in two ways, as the gradient of its energy and by a quicker direct prediction, which needn't agree with it. This cell was quenched with the gradient, and the glasses in the method's own check against measurements with the direct forces. The optical permittivity is from r²SCAN in VASP.", "check_against_measurements": {"summary": "This method failed its check, against internal photoemission from one group on 12 channels and photoemission from seven groups on silicon. Between channels, a change in the insulator's conduction edge over the channel's valence edge was 0.68 eV off (root mean square), where 0.5 was allowed and predicting no change gives 0.70. A change of insulator was 0.69 eV off for electrons, against 0.64, and 0.87 for holes, against 0.92. Without silica, both were about twice as far off as predicting no change. Against internal photoemission, the conduction edges of insulators other than silica lay 0.5 eV too low on silicon, on average, and 0.5 eV too high on germanium. Barriers for holes were 0.7 eV too high on average, and Al₂O₃'s and HfO₂'s on silicon 0.9 to 2.3 eV too high. Nine of the alloy channels weren't compared, SiGe among them. The channel's gap, which the barrier for electrons subtracts, is unchecked, as are the density, the permittivity and the bonds.", "properties": {}}, "caveats": ["By our own rule, a cell is partly crystallised if its cations' strongest Bragg peak is over half a perfect crystal's. Glassy ones have 0.15 to 0.4 of it, and some lie between.", "The hybrid's gaps of these glasses can miss those of real films by about 2 eV either way. Silica's is 9.9 eV against a measured 8.9 (Afanas'ev and Stesmans, 2000)."], "quench_ps": 14.1, "partly_crystallised": false, "density_g_cm3": 3.569, "optical_permittivity_zz": 3.959, "gap_ev": {"r2scan": 4.158, "hse06": 5.385, "dielectric_dependent_pbe0": 6.18, "dielectric_dependent_pbe0_with_vibrations": 6.154}, "cations": {"Sc": {"anions_around": 5.974, "median_bond_angstrom": 2.111}, "Si": {"anions_around": 4.0, "median_bond_angstrom": 1.647}}, "largest_force_left_ev_angstrom": 0.016, "structure_from_learned_potential": {"lattice_angstrom": [[11.028, 0.0, 0.0], [0.0, 11.028, 0.0], [0.0, 0.0, 11.028]], "sites_fractional": [["Sc", 0.5284, 0.5811, 0.3487], ["O", 0.0119, 0.8236, 0.179], ["O", 0.8715, 0.1913, 0.8975], ["Sc", 0.2214, 0.7993, 0.8012], ["Si", 0.2075, 0.019, 0.0212], ["O", 0.0648, 0.1125, 0.7817], ["O", 0.6252, 0.9153, 0.035], ["Sc", 0.6689, 0.7934, 0.3975], ["O", 0.42, 0.984, 0.5618], ["O", 0.6263, 0.2672, 0.8487], ["O", 0.269, 0.2633, 0.2589], ["O", 0.9662, 0.9314, 0.6633], ["O", 0.2142, 0.4594, 0.1375], ["O", 0.5267, 0.5699, 0.1631], ["Sc", 0.7389, 0.0059, 0.1688], ["Sc", 0.6916, 0.8018, 0.8619], ["Sc", 0.4116, 0.6045, 0.8725], ["O", 0.35, 0.5225, 0.3571], ["Sc", 0.1669, 0.5569, 0.3034], ["Sc", 0.4931, 0.3437, 0.5301], ["O", 0.3201, 0.9471, 0.7981], ["Sc", 0.0178, 0.4658, 0.6136], ["Sc", 0.6992, 0.1074, 0.9151], ["Sc", 0.8646, 0.3017, 0.0423], ["O", 0.1894, 0.0854, 0.5658], ["O", 0.8879, 0.0505, 0.2764], ["O", 0.7289, 0.1773, 0.0915], ["Sc", 0.3765, 0.4043, 0.2155], ["O", 0.8512, 0.4589, 0.5029], ["O", 0.6156, 0.2158, 0.5561], ["O", 0.5561, 0.8714, 0.7703], ["O", 0.5103, 0.0898, 0.9289], ["Sc", 0.324, 0.0805, 0.6757], ["Sc", 0.9452, 0.9888, 0.8602], ["O", 0.0372, 0.8309, 0.4116], ["Sc", 0.7481, 0.6006, 0.5889], ["O", 0.4978, 0.3177, 0.103], ["O", 0.498, 0.7335, 0.9649], ["O", 0.5122, 0.7818, 0.2906], ["Sc", 0.4429, 0.2463, 0.9338], ["Sc", 0.543, 0.0808, 0.4636], ["O", 0.8884, 0.7935, 0.8702], ["Sc", 0.8333, 0.467, 0.3199], ["Sc", 0.1485, 0.2543, 0.1228], ["Sc", 0.133, 0.5081, 0.961], ["Sc", 0.0021, 0.7762, 0.5814], ["O", 0.7636, 0.8263, 0.2317], ["Sc", 0.3336, 0.8276, 0.3268], ["O", 0.7288, 0.6124, 0.3391], ["O", 0.3747, 0.6984, 0.7258], ["Sc", 0.7856, 0.2838, 0.5545], ["Sc", 0.0619, 0.9655, 0.2866], ["Sc", 0.9119, 0.7355, 0.3214], ["O", 0.7524, 0.407, 0.1575], ["Sc", 0.4821, 0.8199, 0.614], ["O", 0.838, 0.1034, 0.5477], ["O", 0.245, 0.6723, 0.9366], ["O", 0.2433, 0.9839, 0.3281], ["O", 0.1514, 0.7211, 0.6623], ["O", 0.9239, 0.6217, 0.6558], ["O", 0.6069, 0.0925, 0.2896], ["O", 0.0485, 0.3398, 0.9914], ["O", 0.0449, 0.1598, 0.398], ["O", 0.7192, 0.6571, 0.7601], ["O", 0.2985, 0.4383, 0.8672], ["O", 0.3956, 0.2077, 0.4768], ["O", 0.7336, 0.673, 0.0273], ["O", 0.554, 0.4816, 0.8821], ["O", 0.373, 0.456, 0.6339], ["Sc", 0.6312, 0.2634, 0.226], ["O", 0.5818, 0.671, 0.5167], ["O", 0.3466, 0.7551, 0.4855], ["Sc", 0.8908, 0.6093, 0.8402], ["Si", 0.925, 0.1877, 0.314], ["O", 0.9729, 0.2698, 0.1994], ["O", 0.5564, 0.392, 0.3601], ["O", 0.2628, 0.1541, 0.9852], ["Si", 0.2981, 0.3724, 0.7323], ["O", 0.3079, 0.9156, 0.0611], ["O", 0.7627, 0.9849, 0.7931], ["O", 0.7821, 0.4422, 0.902], ["O", 0.1328, 0.5408, 0.4883], ["O", 0.378, 0.2484, 0.7505], ["O", 0.2279, 0.7144, 0.2334], ["O", 0.8233, 0.7752, 0.501], ["Sc", 0.0195, 0.2806, 0.8157], ["Sc", 0.2803, 0.6173, 0.5719], ["O", 0.1184, 0.9196, 0.9414], ["O", 0.0274, 0.4853, 0.8085], ["Si", 0.6639, 0.4051, 0.8141], ["O", 0.8566, 0.9696, 0.0263], ["Sc", 0.4575, 0.9187, 0.9252], ["O", 0.0173, 0.6454, 0.0085], ["Sc", 0.6496, 0.5074, 0.0469], ["Sc", 0.1593, 0.7653, 0.0739], ["Sc", 0.8827, 0.7898, 0.0535], ["Sc", 0.5907, 0.7561, 0.1229], ["O", 0.9435, 0.2914, 0.6474], ["O", 0.9782, 0.5709, 0.2845], ["O", 0.678, 0.4245, 0.6683], ["O", 0.1647, 0.3447, 0.6843], ["Sc", 0.2418, 0.1481, 0.402], ["O", 0.1164, 0.0652, 0.1304], ["O", 0.8106, 0.2699, 0.3619], ["Sc", 0.0171, 0.1106, 0.6037], ["Sc", 0.7844, 0.9529, 0.6146], ["O", 0.6319, 0.924, 0.5134]]}, "structure_after_r2scan": {"lattice_angstrom": [[11.133, -0.139, 0.189], [-0.139, 10.907, -0.082], [0.189, -0.082, 10.967]], "sites_fractional": [["Sc", 0.4979, 0.5907, 0.3652], ["O", 0.0151, 0.8245, 0.18], ["O", 0.8688, 0.1939, 0.8982], ["Sc", 0.2228, 0.806, 0.804], ["Si", 0.2051, 0.0254, 0.014], ["O", 0.0645, 0.116, 0.7809], ["O", 0.6275, 0.9173, 0.0331], ["Sc", 0.6748, 0.7898, 0.399], ["O", 0.4044, 0.9515, 0.5224], ["O", 0.6246, 0.2638, 0.8428], ["O", 0.2739, 0.2632, 0.2477], ["O", 0.9621, 0.936, 0.666], ["O", 0.2128, 0.4635, 0.1328], ["O", 0.5235, 0.573, 0.1753], ["Sc", 0.7433, 0.006, 0.1698], ["Sc", 0.6928, 0.8002, 0.8655], ["Sc", 0.4081, 0.6038, 0.8734], ["O", 0.3388, 0.5062, 0.3507], ["Sc", 0.1699, 0.564, 0.3058], ["Sc", 0.5024, 0.3369, 0.5398], ["O", 0.3333, 0.948, 0.7807], ["Sc", 0.0127, 0.4638, 0.612], ["Sc", 0.697, 0.1091, 0.9185], ["Sc", 0.8649, 0.3036, 0.0463], ["O", 0.1872, 0.081, 0.5583], ["O", 0.8903, 0.0493, 0.2776], ["O", 0.7299, 0.1788, 0.0951], ["Sc", 0.374, 0.4115, 0.2004], ["O", 0.854, 0.4534, 0.5055], ["O", 0.6165, 0.2026, 0.5564], ["O", 0.561, 0.8653, 0.767], ["O", 0.5097, 0.0904, 0.9372], ["Sc", 0.328, 0.0761, 0.6496], ["Sc", 0.9442, 0.9897, 0.8601], ["O", 0.0412, 0.8331, 0.4137], ["Sc", 0.751, 0.5995, 0.5844], ["O", 0.5097, 0.3276, 0.0975], ["O", 0.4928, 0.7339, 0.9691], ["O", 0.5143, 0.7903, 0.3001], ["Sc", 0.4444, 0.2467, 0.9282], ["Sc", 0.5442, 0.0699, 0.4561], ["O", 0.887, 0.7929, 0.8706], ["Sc", 0.8401, 0.4659, 0.3219], ["Sc", 0.1476, 0.2611, 0.1193], ["Sc", 0.1272, 0.5139, 0.9593], ["Sc", 0.0019, 0.7804, 0.5846], ["O", 0.7652, 0.8245, 0.2303], ["Sc", 0.3394, 0.8425, 0.3557], ["O", 0.7521, 0.6176, 0.3544], ["O", 0.371, 0.6956, 0.728], ["Sc", 0.7852, 0.2771, 0.5566], ["Sc", 0.064, 0.9699, 0.2882], ["Sc", 0.9153, 0.7351, 0.3237], ["O", 0.7521, 0.4115, 0.1611], ["Sc", 0.4841, 0.8101, 0.6141], ["O", 0.8418, 0.1, 0.545], ["O", 0.2436, 0.6745, 0.9394], ["O", 0.2426, 0.9911, 0.322], ["O", 0.154, 0.7345, 0.6609], ["O", 0.9239, 0.622, 0.6544], ["O", 0.6059, 0.0936, 0.287], ["O", 0.0463, 0.3425, 0.9912], ["O", 0.0463, 0.1668, 0.3958], ["O", 0.7192, 0.6532, 0.7604], ["O", 0.2937, 0.4376, 0.8646], ["O", 0.397, 0.1933, 0.4873], ["O", 0.7268, 0.6727, 0.0278], ["O", 0.5476, 0.4777, 0.8848], ["O", 0.3756, 0.4525, 0.6316], ["Sc", 0.6283, 0.2687, 0.2299], ["O", 0.5862, 0.67, 0.5212], ["O", 0.3636, 0.7117, 0.4761], ["Sc", 0.8864, 0.6081, 0.8398], ["Si", 0.9259, 0.1886, 0.3159], ["O", 0.9728, 0.2745, 0.2012], ["O", 0.5571, 0.3965, 0.3729], ["O", 0.2631, 0.1617, 0.9795], ["Si", 0.2968, 0.3674, 0.7302], ["O", 0.3031, 0.9213, 0.0482], ["O", 0.7624, 0.9829, 0.7997], ["O", 0.7752, 0.4431, 0.8992], ["O", 0.1303, 0.5415, 0.4903], ["O", 0.3759, 0.2438, 0.745], ["O", 0.2375, 0.7262, 0.2423], ["O", 0.8246, 0.7838, 0.5093], ["Sc", 0.0172, 0.2835, 0.8154], ["Sc", 0.2717, 0.6074, 0.5849], ["O", 0.1191, 0.9251, 0.9331], ["O", 0.025, 0.4875, 0.8063], ["Si", 0.6592, 0.4058, 0.8127], ["O", 0.8625, 0.9696, 0.0307], ["Sc", 0.4584, 0.9186, 0.921], ["O", 0.013, 0.6476, 0.0087], ["Sc", 0.6419, 0.5014, 0.0531], ["Sc", 0.1682, 0.7708, 0.0834], ["Sc", 0.8847, 0.7874, 0.0559], ["Sc", 0.5858, 0.7582, 0.1253], ["O", 0.9406, 0.2891, 0.6493], ["O", 0.986, 0.5721, 0.2856], ["O", 0.6697, 0.4214, 0.6648], ["O", 0.1651, 0.3447, 0.6796], ["Sc", 0.2442, 0.1571, 0.3957], ["O", 0.1155, 0.069, 0.1275], ["O", 0.8092, 0.2669, 0.3635], ["Sc", 0.017, 0.1117, 0.6031], ["Sc", 0.7815, 0.9507, 0.6176], ["O", 0.6315, 0.9234, 0.5175]]}, "run_times": ["r²SCAN and HSE06 on the channel's crystal in our DFT code (8 atoms): 9 s on 16 vCPUs (AMD EPYC).", "melt and quench of the insulator on the channel with PET-MAD, 10 runs (234 atoms): 559 to 1,504 s each on 16 vCPUs (AMD EPYC, Intel Xeon).", "r²SCAN relaxation of the stack in our DFT code, 10 runs (234 atoms): 95 to 248 s each on 16 vCPUs (AMD EPYC, Intel Xeon).", "melt, quench and vibrations of the glass with PET-MAD, on its energy's gradient, 6 runs (107 atoms): 3,267 to 3,553 s each on 4 vCPUs (AMD EPYC).", "r²SCAN relaxation of the glass in our DFT code, 6 runs (107 atoms): 120 to 359 s each on 16 vCPUs (AMD EPYC, Intel Xeon).", "levels of the glass in our DFT code, once with HSE06 and twice with dielectric-dependent PBE0, 6 runs (107 atoms): 250 to 1,252 s each on 16 vCPUs (AMD EPYC, Intel Xeon)."]}